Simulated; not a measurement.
{"formula": "NdGeBO5", "space_group": "P2_1/c", "property": "orbital make-up of the electronic states", "method": {"name": "r²SCAN, with Löwdin's projections of the states", "program": "our DFT code", "known_error": "In our tests on 61 crystals, our DFT code and VASP agreed within 0.05 eV on a centre and 1 point on a share nine times in ten, but another choice of orbitals often changes a share by 10 to 60% of itself, and typically moves a centre by 0.1 eV, or by 0.3 for an early metal's d and 0.7 for a metal's p."}, "notes": ["Our DFT code projects the states on free atoms' orbitals, made orthogonal by Löwdin's method, and our own script averages over energy, so counts and shares are approximate.", "A shell's centre is the mean energy of the middle 80% of its filled states, over all its element's atoms, and its marks are the means around their 10% and 90% points. Its count includes its share of the bonds, so a formally empty shell has one too.", "What a shell has below the lowest energy that is counted, as in the 2s bands of N, O and F, is left out, so its count can be short.", "Energies are from the valence-band top, and states are counted down to −12 eV, or −17 for Ge 4s. A shell may have gaps between its marks, so its centre is a mean and needn't be a level. Weight in a distant band can pull a mark far out, and the centre too.", "The shares of the highest filled and the lowest empty state are means over any states that are degenerate with them. Those within 0.3 eV can differ, since a flatter band nearby can outweigh that state.", "The d shell of Nd is wide enough to take in part of the neighbours' states, so its weight in the filled states can be too high.", "The remaining notes are on the crystal's structure and ground state.", "Nd is calculated as trivalent, with its 4f electrons held in the core, so their moment and levels are left out. Its PAW file is pslibrary's, regenerated with an added f projector that was set by agreement with VASP.", "The gap in r²SCAN is usually too narrow, but the 4f levels that are left out, above all Pr's and Tb's, can really lie inside a wide gap, and make the real one narrower still."], "caution": "Some of these results are doubtful; see the notes after them.", "structure": {"cell": {"a": 4.974, "b": 7.616, "c": 10.059, "beta": 91.95}, "sites": [["Nd", "4e", 0.0057, 0.1085, 0.18], ["Ge", "4e", 0.4728, 0.7342, 0.5757], ["B", "4e", 0.4553, 0.0963, 0.6689], ["O", "4e", 0.2239, 0.5892, 0.528], ["O", "4e", 0.266, 0.6048, 0.8113], ["O", "4e", 0.2985, 0.1596, 0.7963], ["O", "4e", 0.3323, 0.5794, 0.1495], ["O", "4e", 0.3386, 0.2142, 0.5637]], "relaxed_in": "r²SCAN", "starting_structure": "a measured one from the Crystallography Open Database"}, "values": {"filled_shells": {"Nd 5d": {"electrons_per_atom": 1.1, "centre_eV": -2.75, "lower_mark_eV": -5.3, "upper_mark_eV": -0.8}, "Ge 4s": {"electrons_per_atom": 0.6, "centre_eV": -7.63, "lower_mark_eV": -10.5, "upper_mark_eV": -4.7}, "Ge 4p": {"electrons_per_atom": 1.0, "centre_eV": -4.4, "lower_mark_eV": -6.9, "upper_mark_eV": -2.4}, "B 2p": {"electrons_per_atom": 1.0, "centre_eV": -4.83, "lower_mark_eV": -7.1, "upper_mark_eV": -2.7}, "O 2p": {"electrons_per_atom": 4.9, "centre_eV": -2.59, "lower_mark_eV": -6.1, "upper_mark_eV": -0.4}}, "shares_within_0.3_eV_of_the_valence_band_top_percent": {"O 2p": 96, "Nd 5d": 2, "B 2p": 1, "the rest": 2}, "shares_within_0.3_eV_of_the_conduction_band_bottom_percent": {"Ge 4s": 31, "O 2p": 12, "Nd 5d": 10, "B 2p": 1, "Ge 4p": 1, "the rest": 45}, "shares_of_the_highest_filled_state_percent": {"O 2p": 97, "Nd 5d": 1, "B 2p": 1, "the rest": 1}, "shares_of_the_lowest_empty_state_percent": {"Ge 4s": 30, "O 2p": 10, "Nd 5d": 7, "B 2p": 1, "the rest": 51}}, "ground_state": {"method": "r²SCAN", "program": "our DFT code", "energy_above_hull_meV_per_atom": 2, "magnetic_order_without_4f_moments": "none"}, "notes_on_the_results": {"notes": ["The rest of the states lies in shells that aren't named, such as most elements' outer s, or in no orbital, as between the atoms. At the conduction-band bottom it is so large that the named shells are a poor description. Most metals' empty p shells aren't projected on, so their neighbours' counts and shares take in part of that weight."]}, "run_times": {"this_property": ["Our DFT code, r²SCAN single point with density of states (32 atoms, 60 k-points, 528-point k-mesh for the density of states): 76 s on 16 vCPUs (AMD EPYC)."]}}